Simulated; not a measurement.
{"formula": "HfMn4Al8", "space_group": "I4/mmm", "property": "electric field gradients and quadrupole couplings", "method": {"name": "r²SCAN", "program": "dft", "known_error": "In our tests on 74 crystals, none a known magnet or with a U, 83 quadrupole couplings lay typically 10% from the measured ones, but small ones can be far off, and in four salts with nearly degenerate d orbitals Fe's Mössbauer splittings were mostly 1.6 to 3 times too large."}, "notes": ["The gradients are for atoms at rest. Vzz is the tensor's principal value of largest size. A coupling is the size of eQVzz/h, for the isotope's tabulated quadrupole moment Q (Stone, IAEA, INDC(NDS)-0833, 2021). A site's number counts its element's sites in the structure's order.", "Spin–orbit coupling is left out, which can move the gradients at and beside Hf. In our tests it moved some heavy elements' by next to nothing, and Bi's in Bi₂Se₃ by over half.", "The gradients are those of the magnetic state, whose order, uneven filling of the orbitals or slight distortion can give a site a gradient or an asymmetry that the structure's symmetry forbids. Where it makes a site's atoms differ, the largest is given. An NQR line leaves out the hyperfine field of that order, which would split it.", "The remaining notes are on the crystal's structure and ground state.", "r²SCAN can give a metal moments that are too large, or that the real one lacks, and can choose the wrong order."], "caution": "Some of these results are doubtful; see the notes after them.", "structure": {"cell": {"a": 8.643, "c": 5.149}, "sites": [["Hf", "2a", 0, 0, 0], ["Mn", "8f", 0.25, 0.25, 0.25], ["Al", "8i", 0.3375, 0, 0], ["Al", "8j", 0.2802, 0.5, 0]], "relaxed_in": "r²SCAN", "starting_structure": "a calculated one, made by putting other elements into a structure from the Materials Project or the Crystallography Open Database and relaxing it with the learned potential PET-OMat"}, "values": {"sites": {"Hf": {"Vzz_1e21_V_per_m2": 10.9, "asymmetry": 0.0, "isotope": "177Hf", "quadrupole_coupling_size_MHz": 891, "highest_NQR_line_MHz": 191}, "Mn": {"Vzz_1e21_V_per_m2": -5.99, "asymmetry": 0.15, "isotope": "55Mn", "quadrupole_coupling_size_MHz": 47.8, "highest_NQR_line_MHz": 14.3}, "Al1": {"Vzz_1e21_V_per_m2": -2.54, "asymmetry": 0.3, "Vzz_axis": "at right angles to c", "isotope": "27Al", "quadrupole_coupling_size_MHz": 9.0, "highest_NQR_line_MHz": 2.65}, "Al2": {"Vzz_1e21_V_per_m2": -3.15, "asymmetry": 0.95, "Vzz_axis": "at right angles to c", "isotope": "27Al", "quadrupole_coupling_size_MHz": 11.2, "highest_NQR_line_MHz": 2.98}}}, "ground_state": {"method": "r²SCAN", "program": "dft", "energy_above_hull_meV_per_atom": 34, "magnetic_order": "ferromagnetic", "kind_of_order_is_decided_in_this_method": false}, "notes_on_the_results": {"notes": ["By Löwdin's projections, Al1's p orbital along the axis of Vzz holds 0.87 electrons, and the two across it 0.73 each on average; Al2's p orbital along the axis of Vzz holds 0.90 electrons, and the two across it 0.76 each on average. These counts move charge from anions to cations, so they compare only between sites with like neighbours, and to about 0.03 electron. In our tests an imbalance of under 0.2 electron followed the gradient poorly.", "At Hf and Mn, a coarser mesh of k-points may change the gradient by up to a quarter, or by 0.04 × 10²¹ V/m² where it is small.", "Where the asymmetry is near 1, Vzz's sign and axis say little.", "The remaining notes are on the crystal's structure and ground state.", "The magnetic order is undecided, since the lowest states are too close to rank with confidence."]}, "run_times": {"this_property": ["r²SCAN single point with electric field gradients, 2 runs (13 atoms, spin-polarised): 19 s (500 k-points) and 42 s (1,215 k-points) on 16 vCPUs (AMD EPYC).", "r²SCAN single point (13 atoms, 500 k-points, spin-polarised): 19 s on 16 vCPUs (AMD EPYC).", "Together these used 21 vCPU-minutes."]}}